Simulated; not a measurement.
{"step": "CHCCHCCO* → CHCCHC* + CO*", "face": "Rh(100)", "about": "Part of a network of reactions for the thermal atomic layer deposition of Rh on itself. The slab was cut from the crystal at rev-vdW-DF2's lattice (a = 3.811 Å), and is 7.6 Å thick, with its lowest 60% of atoms held. In rev-vdW-DF2 its surface energy is 14% above that of the lowest face that was tried, (111). In rev-vdW-DF2's tests of this slab with Cl, CO and an adatom, a finer k-mesh than the energies' moved an energy of adsorption by up to 0.01 eV (0.6%), a wider cell (where the site was the same) by 0.007 eV (0.4%), and more held layers by 0.02 eV (1.1%), where the percentages are of those energies' mean size.", "method": "Plane-wave PAW DFT in our DFT code. rev-vdW-DF2 made the structures and vibrations, from starts that learned potentials proposed, and r²SCAN+rVV10, optB88-vdW and RPBE are single points on those structures. optB88-vdW is close kin to rev-vdW-DF2, so their agreement shows little, and RPBE has no dispersion, so it binds large fragments too weakly. A star marks what is adsorbed. Each fragment is alone in its cell on a clean face, where a film that grows is crowded and rough. Energies are electronic, with no zero-point energy unless they say so. The slab is Rh80, with its lowest 48 atoms held, in a cell of 1.16 nm² by 25 Å, with a dipole correction. Its k-mesh is 2×2 shifted for structures and 3×3 for energies, which are extrapolated from a Gaussian smearing of 0.2 eV. Each energy had a search for lower electronic states. rev-vdW-DF2's also tested for a magnet, and the other methods have spin only where it found one. Wavenumbers are with the slab held still, so by the reduced mass the stretch of a bond to one of its atoms is too low, by up to about half where that atom is much the lighter. Reactants and products are each at their lowest found, and apart, from runs that aren't among those timed here. Free molecules and solids were relaxed in rev-vdW-DF2 too, in cells and meshes of their own, and each method has one cutoff for them and the slab. Atoms count as bonded within 1.22 times the sum of their covalent radii plus 0.1 Å, and hollows of different stacking aren't told apart.", "search": "The learned potential PET-MAD began 18 scans and 40 guesses with the bonds half made, and refined the lowest, which it also tried at 24 other places. Another learned potential climbed from 32 copies of the lowest tops. DFT tried 2 of the lowest paths, and a lower one may exist. Moves between sites and conformers are taken to be faster than the step. One calculator jumped between all these structures, which is the likely cause of any warning on its trajectory's energy.", "known_errors": ["Against 15 barriers of small molecules on Ru, Rh, Ir and NiAl, derived from measurements (three are those of functionals that match molecular beams, one of them RPBE), the mean absolute error was 0.41 eV (46% of the mean size) in rev-vdW-DF2, 0.50 (55%) in r²SCAN+rVV10, 0.35 (39%) in optB88-vdW and 0.16 (18%) in RPBE. On average rev-vdW-DF2 put the 7 from the gas 0.56 eV (77%) too low, the 5 splittings on the surface 0.29 eV (31%) too low and the 3 recombinations 0.28 eV (22%) too high. In rev-vdW-DF2, 29 differences between them of over 0.2 eV (0.87 on average) were 58% off, and 86% had the right sign. So rev-vdW-DF2 missed our pass mark (0.2 eV and 25%, with differences under 50% off and 85% right in sign). RPBE met it. Trends between faces are barely tested. No measured case had a halogen, a precursor or a large ligand, or was on Mo or a silicide.", "A random 162 steps were searched again on PET-MAD alone, about three times as hard and from another seed. In rev-vdW-DF2 its top was over 0.1 eV lower (about 14% of a typical barrier) in 24, and that much higher in 11. Only 10 of the lower ones were converged saddles that lead to the products, and those were at most 0.5 eV lower.", "As a test of the program alone, VASP made r²SCAN+rVV10 single points on the same structures for 1099 steps of smaller fragments without spin. Its barriers differed from our DFT code's by a mean 0.004 eV (0.6% of their mean size), and by at most 0.03."], "outcome": "The top is a saddle that was converged on DFT's forces, with a negative curvature along its mode. DFT relaxations from its two sides gave the structures before and after it. Those could stop at 0.05 eV/Å, so either may be a shelf and no true minimum.", "top_above_the_reactants_eV": {"rev-vdW-DF2": 0.52, "r²SCAN+rVV10": 0.53, "optB88-vdW": 0.62, "RPBE": 0.56, "range": "0.10 eV, 18% of their mean size (0.10 eV without RPBE)"}, "top_above_the_free_molecule_eV": {"rev-vdW-DF2": -5.35, "r²SCAN+rVV10": -5.98, "optB88-vdW": -4.98, "RPBE": -3.7, "range": "2.28 eV, 46% of their mean size (1.00 eV without RPBE)", "signs": "agree"}, "reaction_energy_eV": {"rev-vdW-DF2": -0.79, "r²SCAN+rVV10": -0.88, "optB88-vdW": -0.73, "RPBE": -0.8, "range": "0.15 eV, 19% of their mean size (0.15 eV without RPBE)", "signs": "agree"}, "rates": {"about": "By transition-state theory, at kT/h over the highest in free energy of the top and the two sides, with no tunnelling, diffusion or count of equivalent paths. Where two fragments meet, a constant is per site, and is to be multiplied by both coverages. The adsorbate's atoms vibrate harmonically on a rigid slab, with imaginary modes and those under 50 cm⁻¹ raised to that, which understates the entropy of what is loosely bound.", "°C": [200, 300, 400], "forward": {"rev-vdW-DF2_zero_point_change_to_the_top_eV": -0.08, "rev-vdW-DF2_prefactor_over_the_top_at_300_°C_per_s": "7.5e+12", "log10_rate_constant_per_s": {"rev-vdW-DF2": [8.1, 9.0, 9.6], "r²SCAN+rVV10": [8.0, 8.9, 9.5], "optB88-vdW": [7.0, 8.1, 8.8], "RPBE": [7.7, 8.6, 9.3], "range": [1.1, 0.9, 0.8], "range_without_RPBE": [1.1, 0.9, 0.8]}}, "backward": {"rev-vdW-DF2_zero_point_change_to_the_top_eV": -0.01, "rev-vdW-DF2_prefactor_over_the_top_at_300_°C_per_s": "2.5e+12", "log10_rate_constant_per_s": {"rev-vdW-DF2": [-1.4, 1.0, 2.7], "r²SCAN+rVV10": [-2.6, 0.1, 1.9], "optB88-vdW": [-1.9, 0.6, 2.4], "RPBE": [-2.0, 0.5, 2.3], "range": [1.2, 0.9, 0.8], "range_without_RPBE": [1.2, 0.9, 0.8]}}, "from_the_gas": {"about": "Of an ideal gas that is trapped at every collision, and then either leaves or takes this step, on 15 sites a nm².", "collisions_per_site_and_s_at_10_Pa": [9100.0, 8300.0, 7700.0], "log10_chance_per_collision": {"rev-vdW-DF2": [0.0, 0.0, 0.0], "r²SCAN+rVV10": [0.0, 0.0, 0.0], "optB88-vdW": [0.0, 0.0, 0.0], "RPBE": [0.0, 0.0, 0.0], "range": [0.0, 0.0, 0.0], "range_without_RPBE": [0.0, 0.0, 0.0]}}}, "in_rev-vdW-DF2": {"apart": {"CHCCHCCO*": "C to 2 Rh (×3); C to 1 Rh (×2)", "CHCCHC*": "C to 4 Rh; C to 1 Rh; C to 2 Rh (×2)", "CO*": "C to 2 Rh"}, "along_the_path": {"before": {"eV_against_the_top_on_the_structures_mesh": -0.47, "parting_C6–C7_Å": 1.42, "bonded": "C to 2 Rh (×3); C to 1 Rh (×2)"}, "top": {"eV_against_the_top_on_the_structures_mesh": 0.0, "parting_C6–C7_Å": 1.69, "bonded": "C to 2 Rh (×3); C to 1 Rh; C to 4 Rh"}, "after": {"eV_against_the_top_on_the_structures_mesh": -1.3, "parting_C6–C7_Å": 3.88, "bonded": "C to 2 Rh (×3); C to 1 Rh; C to 4 Rh"}}, "at_the_top": {"bonds_to_the_slab_Å": {"C1–Rh(s)": [2.06, 2.07], "C3–Rh(s)": [2.07, 2.16], "C4–Rh(s)": [2.19], "C6–Rh(s)": [2.12, 2.18, 2.21, 2.22], "C7–Rh(s)": [2.02, 2.06]}, "own_bonds_Å": {"C1–H2": 1.1, "C1–C3": 1.4, "C3–C4": 1.42, "C4–H5": 1.1, "C4–C6": 1.45, "C6–C7": 1.69, "C7–O8": 1.2}, "bader_charge_e": -0.8, "bader_charges_e": {"C1": -0.19, "H2": 0.09, "C3": -0.21, "C4": -0.0, "H5": 0.09, "C6": -0.33, "C7": 0.81, "O8": -1.05}, "work_function_eV": {"clean": 5.37, "with_it": 5.23}, "d_band_centre_of_the_bonded_atoms_when_clean_eV": -1.69, "largest_move_of_a_slab_atom_Å": 0.16, "wavenumbers_cm-1": "353i 119 161 241 279 302 323 350 367 394 400 465 535 577 691 799 947 1006 1097 1211 1419 1687 3002 3030", "structure_Å": "C1 0.00 0.00 1.56; H2 0.00 -0.56 2.50; C3 0.01 1.40 1.47; C4 -0.45 2.61 2.05; H5 -0.99 2.77 2.99; C6 -0.01 3.65 1.13; C7 -0.07 5.26 1.63; O8 -0.07 5.71 2.74; Rh(s) 1.33 -0.48 0.07; Rh(s) -1.37 -0.47 0.08; Rh(s) 1.32 2.22 0.09; Rh(s) -1.44 2.27 0.13; Rh(s) 1.34 4.96 0.16; Rh(s) -1.39 5.00 0.13"}}, "notes": ["No barrier was sought between the gas and its adsorbed state."], "run_times": ["a search for a fragment's poses with the learned potential PET-MAD (88 atoms): 732 s on 16 vCPUs (AMD EPYC).", "a search for a step's saddles with the learned potential PET-MAD (88 atoms): 1,145 s on 16 vCPUs (AMD EPYC).", "rev-vdW-DF2 search for a saddle and its ends in our DFT code, with the learned potential PET-MAD choosing the steps (88 atoms): 2,869 s on 16 vCPUs (Intel Xeon).", "rev-vdW-DF2 relaxation of a slab in our DFT code (80 atoms): 67 s on 16 vCPUs (Intel Xeon).", "rev-vdW-DF2 single point on a slab in our DFT code, with a search for lower electronic states, 3 runs (80 to 88 atoms): 36 to 561 s each on 16 vCPUs (AMD EPYC).", "r²SCAN+rVV10 single point on a slab in our DFT code, with a search for lower electronic states, 2 runs (80 to 88 atoms): 157 to 648 s each on 16 vCPUs (AMD EPYC, Intel Xeon).", "optB88-vdW single point on a slab in our DFT code, with a search for lower electronic states, 2 runs (80 to 88 atoms): 63 to 129 s each on 16 vCPUs (AMD EPYC, Intel Xeon).", "RPBE single point on a slab in our DFT code, with a search for lower electronic states, 2 runs (80 to 88 atoms): 136 to 153 s each on 16 vCPUs (Intel Xeon).", "searches for saddles and their ends with a learned potential, and not DFT (88 atoms): 16 s on one shared H100.", "rev-vdW-DF2 force constants of an adsorbate by finite differences in our DFT code, 2 runs (88 atoms): 899 to 1,240 s each on 16 vCPUs (AMD EPYC)."]}